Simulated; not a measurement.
{"formula": "Nb7Ni6", "space_group": "R-3m", "property": "a calculation that gave no result", "of": {"calculation": "a slab", "settings": {"faces": 3, "most_electrons": 2100, "hybrid_electrons": 1200, "states": true, "thickness": 12, "hybrid": false}, "face": "(1 0 -1 1)", "cut": "2 of 2"}, "method": {"name": "a slab, for the crystal as relaxed in r²SCAN", "program": "dft"}, "caution": "The crystal's structure or ground state is in some doubt; see the notes after the results.", "structure": {"cell": {"a": 4.902, "c": 26.84}, "sites": [["Nb", "3a", 0, 0, 0], ["Nb", "6c", 0, 0, 0.164], ["Nb", "6c", 0, 0, 0.3469], ["Nb", "6c", 0, 0, 0.4514], ["Ni", "18h", 0.1635, 0.8365, 0.7448]], "relaxed_in": "r²SCAN", "starting_structure": "a calculated one from the Materials Project"}, "ground_state": {"method": "r²SCAN", "program": "dft", "energy_above_hull_meV_per_atom": 0, "magnetic_order": "ferromagnetic", "kind_of_order_is_decided_in_this_method": false}, "notes_on_the_results": {"notes": ["The slab of (1 0 -1 1) gave no values. A run needed more time or memory than it was given.", "The remaining notes are on the crystal's structure and ground state.", "The magnetic order is undecided, since the lowest states are too close to rank with confidence. DFT often gives a metal weak moments that the real one lacks, so this one's may not be real."]}, "run_times": {"this_calculation": ["The learned potential PET-OMat, first guess at the structure, which DFT may not use (13 atoms): 12 s on 4 vCPUs (AMD EPYC).", "The learned potential PET-OMat, screening and relaxations of candidate slabs, 3 runs (at most 96 atoms): from 46 s (1 face) to 1.9 min (13 faces) on 16 vCPUs (Intel Xeon), summing to 3.7 min.", "r²SCAN relaxation in a fixed cell, with its SCF unconverged (26 atoms, 64 k-points, spin-polarised, cell with vacuum): 4.5 min on 16 vCPUs (AMD EPYC).", "r²SCAN relaxation in a fixed cell, 4 runs (spin-polarised, cell with vacuum): from 15 min to 60 min (both of those: 39 atoms, 32 k-points, 5 steps) on 16 vCPUs (AMD EPYC), summing to 2.6 h.", "r²SCAN single point, 7 runs: from 87 s (13 atoms, 1,152 k-points) to 19 min (39 atoms, 72 k-points, spin-polarised, cell with vacuum) on 16 vCPUs, summing to 51 min.", "r²SCAN relaxation in a fixed cell, unfinished (78 atoms, 16 k-points, spin-polarised, cell with vacuum): 6.6 h on 16 vCPUs (AMD EPYC).", "Together these used 164 vCPU-hours."]}}